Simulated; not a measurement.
{"formula": "GdYFe2O6", "space_group": "Pmc2_1", "property": "effective masses", "method": {"name": "r²SCAN+U without spin–orbit coupling or phonons, as the bare bands' conductivity masses, averaged over each edge's carriers at 300 K", "program": "The DFT code and BoltzTraP2 26.3.1"}, "notes": ["A carrier's mass is the harmonic mean over directions.", "The distance to the next band is the least at one k-point, among the states within 0.1 eV of the edge.", "The masses are averaged over magnetic domains.", "Spin–orbit coupling on its heavy atoms can change the masses markedly.", "The moments are held in their order, which a real crystal may have lost at 300 K. Another order, even of nearly the same energy, can halve or double a heavy mass.", "These masses can depend strongly on the U, and with the same U two codes differed by a quarter in one of our tests. Real carriers in such a crystal may hop as small polarons, which are left out.", "Coordinates of k are in the reciprocal axes of the conventional cell.", "The remaining notes are on the crystal's structure and ground state.", "In our tests on oxides, the gap in r²SCAN with a U missed measured ones by 0.5 eV on average, and was about as often too wide as too narrow.", "r²SCAN+U can choose the wrong magnetic order, or give one to a crystal that really has none."], "caution": "Some of these results are doubtful; see the notes after them.", "values": {"electron_mass_mₑ": 4.6, "electron_masses_by_direction_mₑ": {"along c": 2.5, "along b": 7.1, "along a": 8.9}, "electron_density_of_states_mass_mₑ": 3.9, "effective_density_of_conduction_states_at_300_K_per_cm3": 1.9e+20, "conduction_bottom_at": "zone-boundary point k = (0.5, 0.5, 0)", "distance_to_the_next_conduction_band_of_its_spin_eV": 0.02, "hole_mass_mₑ": 2.5, "hole_masses_by_direction_mₑ": {"along c": 2.4, "along b": 2.6, "along a": 2.7}, "hole_density_of_states_mass_mₑ": 2.9, "effective_density_of_valence_states_at_300_K_per_cm3": 1.3e+20, "valence_top_at": "zone-boundary point k = (0.5, 0.5, 0)", "distance_to_the_next_valence_band_of_its_spin_eV": 0.01}, "structure": {"cell": {"a": 7.656, "b": 5.315, "c": 5.612}, "sites": [["Gd", "2a", 0, 0.2324, 0], ["Y", "2b", 0.5, 0.2679, 0.1332], ["Fe", "4c", 0.252, 0.2493, 0.5657], ["O", "2a", 0, 0.3539, 0.5997], ["O", "2b", 0.5, 0.1375, 0.5241], ["O", "4c", 0.197, 0.056, 0.2619], ["O", "4c", 0.3087, 0.4449, 0.8682]], "relaxed_in": "r²SCAN+U (U = 2.5 eV on Fe)", "starting_structure": "a calculated one from the Materials Project"}, "ground_state": {"method": "r²SCAN+U", "program": "dft", "energy_above_hull_meV_per_atom": 1, "magnetic_order": "antiferromagnetic", "kind_of_order_is_decided_in_this_method": false}, "notes_on_the_results": {"notes": ["The remaining notes are on the crystal's structure and ground state.", "The magnetic order is undecided, since the lowest states are too close to rank with confidence."], "on_the_method": {"known_error": "We have no test on magnets or on bands as narrow as its electrons', whose masses depend strongly on the functional and the U, and whose real carriers often hop as small polarons."}}, "run_times": {"this_property": ["r²SCAN+U single point with band energies, 5 runs (20 atoms, 160 k-points, spin-polarised): from 77 s to 2.5 min (both of those: bands at 320 k-points) on 16 vCPUs, summing to 10 min.", "BoltzTraP2, band interpolation and Boltzmann transport (20 atoms, 20 bands, 653 irreducible k-points): 15 s on 4 vCPUs (AMD EPYC).", "Together these used 2.8 vCPU-hours."]}}